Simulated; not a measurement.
{"material": "amorphous ZrO₂", "defect": "interstitial Fe", "method": "These results are calculated by density functional theory, in the hybrid HSE06 unless a key names another functional. The film is modelled by 6 periodic cells, with no surface, which were chosen from 12 for a low energy and a wide gap. First the learned potential PET-MAD-S 1.6 quenched them from the melt at about 70 K/ps, with springs to keep hot anions from pairing. r²SCAN then aged each by keeping whichever of over 100 local disturbances lowered it, and r²SCAN+rVV10 relaxed it to zero stress. Plain r²SCAN then relaxed its atoms once more. Each site is a random hollow of a cell. The film only relaxes about the defect, and isn't melted or annealed with it, so an impurity that was there during growth may be bonded otherwise. The search can move the defect by a bond or more, and to another place at each charge. Our plane-wave PAW DFT code relaxed each charge at fixed volume and spin, first in r²SCAN (500 eV) from distorted starts and from the neighbouring charges' structures, and then in HSE06 (450 eV) from the best of those, and at some sites also from the bond that two holes make in the cell with nothing added, at Γ. Spin–orbit coupling and zero-point motion are left out. Charged cells have Kumagai and Oba's correction, and vertical levels that of Gake et al., both in our own code, with the film's dielectric constants from perturbation theory in r²SCAN, at Γ in one to three of its cells. A carrier that is trapped away from the defect gets a point charge of its own, even in a neutral cell. Where such a neutral has one pair and no spin, the defect's point charge is shifted by the dipole of the ions' moves. With a distant carrier the correction is rough, and can be off by more than the error stated below.", "known_error": "In our tests, mostly on vacancies, H and main-group guests in oxides and nitrides, a site's thermodynamic level in HSE06 moved by 0.05 eV in VASP at the same structures (root mean square), by 0.2 in a cell four times as large, and by 0.2 with 60% more starts, which moved a mean of six sites by 0.1. Most hardly moved, and a few by 1 eV or more. Those starts moved HSE06's vertical levels by 0.4 eV, and formation energies in both HSE06 and r²SCAN by 0.2, apart from two sites in Si₃N₄. Where we compared them, HSE06's gaps of such cells lay from about 1.5 eV under measured ones (SiO₂ and AlN) to about 1 over (Nb₂O₅), so whether a level near an edge is in a real film's gap isn't settled.", "check_against_measurements": "In HSE06, eleven vertical levels in amorphous oxides were 0.9 eV from measured absorption, photoemission and detrapping energies (root mean square), which misses our bar of 0.6, though an absorption also has the attraction that these leave out. The error in a change was 1.2 eV, against 2.1 for predicting none. HSE06's thermodynamic levels in two silicate glasses failed against redox potentials in melts: under 80% of pairs were in order, and changes were worse than predicting none. A melt compensates each charge and these cells don't, and the errors follow the defect's charge, by about 1 eV for each unit.", "definitions": "A level is the Fermi level at which two relaxed charges are equal in energy, whatever barrier lies between them. A vertical level keeps the atoms of its first charge, and has no attraction between electron and hole. Each method's edges are its own highest filled and lowest empty levels of the same cell with nothing added. They can be tail states, and they and the film's own traps can lie on the miscoordinated atoms that a fast quench leaves. U is the level at which a charge gains an electron less that at which it loses one. It is given only at sites where every carrier is on or beside the defect, and the spin on the Fe changes in both steps with no bond between anions made or broken, so its mean needn't be the difference of the mean levels. A carrier counts as spread if under about half of it lies in a sphere of 15 atoms' volume. So small a cell can't hold a shallow, hydrogen-like state. A state with no unpaired electron is spin-restricted. Each method has its own state of each charge, which is the lowest that it found before any correction, except that one with a spread carrier has to be 0.7 eV lower to count, and one with a carrier trapped elsewhere 0.5 eV. Charges that weren't tried can be lower, as the film itself can trap further carriers. A bond is any contact within 0.45 Å of the covalent radii's sum that no third atom bridges at over 80°. But two cations, or two anions, that have two N or O neighbours in common count as bonded only if they share a filled orbital near the gap. Formation energies have the Fermi level at the method's own valence edge, and exchange atoms with bcc Fe. They leave out what the glass itself gained, where undoing the defect shows a gain. If the Fe held all the change, its formal valence would be the charge.", "charges_tried": ["+4", "+3", "+2", "+1", "0"], "sites": 6, "levels": [{"charges": "+4/+3", "above_valence_edge_in_hse06_ev": {"mean": 0.68, "standard_deviation": 0.29, "sites": 6}, "below_conduction_edge_in_hse06_ev": {"mean": 4.53, "standard_deviation": 0.3, "sites": 6}, "above_valence_edge_by_site_in_hse06_ev": [1.08, 0.8, 0.86, 0.6, 0.28, 0.44], "above_valence_edge_where_all_carriers_are_on_or_beside_the_defect_in_hse06_ev": {"mean": 0.6, "standard_deviation": 0.24, "sites": 5}, "above_valence_edge_in_r2scan_ev": {"mean": 0.28, "standard_deviation": 0.26, "sites": 6}, "notes_on_hse06": ["At 1 of the 6 sites a carrier lies mainly on the film's atoms beyond the defect's first neighbours at charge +4, in a trap that the film has anyway or that the defect made."]}, {"charges": "+3/+2", "above_valence_edge_in_hse06_ev": {"mean": 1.97, "standard_deviation": 0.32, "sites": 6}, "below_conduction_edge_in_hse06_ev": {"mean": 3.24, "standard_deviation": 0.3, "sites": 6}, "above_valence_edge_by_site_in_hse06_ev": [1.62, 2.0, 1.92, 1.72, 2.02, 2.52], "above_valence_edge_in_r2scan_ev": {"mean": 1.43, "standard_deviation": 0.26, "sites": 6}}, {"charges": "+2/+1", "above_valence_edge_in_hse06_ev": {"mean": 3.67, "standard_deviation": 0.08, "sites": 6}, "below_conduction_edge_in_hse06_ev": {"mean": 1.54, "standard_deviation": 0.07, "sites": 6}, "above_valence_edge_by_site_in_hse06_ev": [3.77, 3.71, 3.65, 3.52, 3.67, 3.7], "above_valence_edge_in_r2scan_ev": {"mean": 2.65, "standard_deviation": 0.14, "sites": 6}}, {"charges": "+1/0", "above_valence_edge_in_hse06_ev": {"mean": 4.51, "standard_deviation": 0.09, "sites": 6}, "below_conduction_edge_in_hse06_ev": {"mean": 0.7, "standard_deviation": 0.1, "sites": 6}, "above_valence_edge_by_site_in_hse06_ev": [4.57, 4.64, 4.53, 4.44, 4.5, 4.4], "above_valence_edge_in_r2scan_ev": {"mean": 3.48, "standard_deviation": 0.08, "sites": 6}, "notes_on_hse06": ["At 2 of the 6 sites the spin changes on the atoms beside the Fe, and hardly on the Fe itself."]}], "vertical_levels": [{"from_charge": "+4", "to_charge": "+3", "above_valence_edge_in_hse06_ev": {"mean": 1.93, "standard_deviation": 0.26, "sites": 5}, "below_conduction_edge_in_hse06_ev": {"mean": 3.27, "standard_deviation": 0.25, "sites": 5}, "above_valence_edge_by_site_in_hse06_ev": [null, 2.24, 2.17, 1.73, 1.65, 1.86], "notes_on_hse06": ["At 1 of the 6 sites there is no value, as a carrier lay away from the defect, the orbital nearest the gap wasn't the defect's, the changed state wasn't found on it, or a calculation failed. Any mean leaves such sites out."]}, {"from_charge": "+3", "to_charge": "+4", "above_valence_edge_in_hse06_ev": {"mean": -0.57, "standard_deviation": 0.16, "sites": 2}, "below_conduction_edge_in_hse06_ev": {"mean": 5.76, "standard_deviation": 0.22, "sites": 2}, "above_valence_edge_by_site_in_hse06_ev": [null, null, -0.46, null, null, -0.68], "notes_on_hse06": ["At 4 of the 6 sites there is no value, as a carrier lay away from the defect, the orbital nearest the gap wasn't the defect's, the changed state wasn't found on it, or a calculation failed. Any mean leaves such sites out.", "At 2 of the 6 sites it lies within the valence band."]}, {"from_charge": "+3", "to_charge": "+2", "above_valence_edge_in_hse06_ev": {"mean": 3.18, "standard_deviation": 0.32, "sites": 6}, "below_conduction_edge_in_hse06_ev": {"mean": 2.03, "standard_deviation": 0.32, "sites": 6}, "above_valence_edge_by_site_in_hse06_ev": [2.73, 3.15, 3.28, 2.91, 3.37, 3.61]}, {"from_charge": "+2", "to_charge": "+3", "above_valence_edge_in_hse06_ev": {"mean": 0.71, "standard_deviation": 0.33, "sites": 6}, "below_conduction_edge_in_hse06_ev": {"mean": 4.5, "standard_deviation": 0.31, "sites": 6}, "above_valence_edge_by_site_in_hse06_ev": [0.5, 0.75, 0.47, 0.51, 0.7, 1.33]}, {"from_charge": "+2", "to_charge": "+1", "above_valence_edge_in_hse06_ev": {"mean": 4.64, "standard_deviation": 0.06, "sites": 4}, "below_conduction_edge_in_hse06_ev": {"mean": 0.62, "standard_deviation": 0.04, "sites": 4}, "above_valence_edge_by_site_in_hse06_ev": [4.66, 4.67, 4.54, null, 4.67, null], "notes_on_hse06": ["At 2 of the 6 sites there is no value, as a carrier lay away from the defect, the orbital nearest the gap wasn't the defect's, the changed state wasn't found on it, or a calculation failed. Any mean leaves such sites out."]}, {"from_charge": "+1", "to_charge": "+2", "above_valence_edge_in_hse06_ev": {"mean": 2.54, "standard_deviation": 0.12, "sites": 6}, "below_conduction_edge_in_hse06_ev": {"mean": 2.67, "standard_deviation": 0.11, "sites": 6}, "above_valence_edge_by_site_in_hse06_ev": [2.61, 2.66, 2.49, 2.43, 2.39, 2.66]}, {"from_charge": "0", "to_charge": "+1", "above_valence_edge_in_hse06_ev": {"mean": 3.61, "standard_deviation": 0.08, "sites": 4}, "below_conduction_edge_in_hse06_ev": {"mean": 1.65, "standard_deviation": 0.07, "sites": 4}, "above_valence_edge_by_site_in_hse06_ev": [3.54, 3.68, 3.53, null, 3.67, null], "notes_on_hse06": ["At 2 of the 6 sites there is no value, as a carrier lay away from the defect, the orbital nearest the gap wasn't the defect's, the changed state wasn't found on it, or a calculation failed. Any mean leaves such sites out."]}], "u_by_charge_in_hse06_ev": {"+3": {"mean": 1.44, "standard_deviation": 0.45, "sites": 5}, "+2": {"mean": 1.7, "standard_deviation": 0.32, "sites": 6}, "+1": {"mean": 0.86, "standard_deviation": 0.05, "sites": 4}}, "states_in_hse06": [{"charge": "+4", "sites_by_where_its_carriers_lie": {"on or beside the defect": 5, "some trapped elsewhere in the film": 1}, "sites_where_it_is_the_lowest_of_the_charges_tried_somewhere_in_the_gap": 6, "sites_by_unpaired_electrons": {"4": 6}, "sites_by_element_with_most_spin": {"Fe": 6}, "sites_with_a_new_bond_between_anions": {"O–O": 1}, "the_guests_spin_and_bonds_are_of": "the 5 of these sites with no carrier elsewhere", "spin_on_the_added_Fe_where_the_state_has_unpaired_electrons": {"mean": 3.46, "standard_deviation": 0.06, "sites": 5}, "bonds_of_the_added_Fe": {"O": {"mean_number": 5.0, "mean_length_angstrom": 1.87}}, "formation_energy_in_r2scan_ev": {"mean": -5.02, "standard_deviation": 0.36, "sites": 6}}, {"charge": "+3", "sites_by_where_its_carriers_lie": {"on or beside the defect": 6}, "sites_where_it_is_the_lowest_of_the_charges_tried_somewhere_in_the_gap": 6, "sites_by_unpaired_electrons": {"5": 6}, "sites_by_element_with_most_spin": {"Fe": 6}, "spin_on_the_added_Fe_where_the_state_has_unpaired_electrons": {"mean": 4.18, "standard_deviation": 0.02, "sites": 6}, "bonds_of_the_added_Fe": {"O": {"mean_number": 5.0, "mean_length_angstrom": 1.99}}, "formation_energy_in_r2scan_ev": {"mean": -4.74, "standard_deviation": 0.32, "sites": 6}}, {"charge": "+2", "sites_by_where_its_carriers_lie": {"on or beside the defect": 6}, "sites_where_it_is_the_lowest_of_the_charges_tried_somewhere_in_the_gap": 6, "sites_by_unpaired_electrons": {"4": 6}, "sites_by_element_with_most_spin": {"Fe": 6}, "spin_on_the_added_Fe_where_the_state_has_unpaired_electrons": {"mean": 3.67, "standard_deviation": 0.01, "sites": 6}, "bonds_of_the_added_Fe": {"O": {"mean_number": 5.3, "mean_length_angstrom": 2.14}}, "formation_energy_in_r2scan_ev": {"mean": -3.3, "standard_deviation": 0.23, "sites": 6}}, {"charge": "+1", "sites_by_where_its_carriers_lie": {"on or beside the defect": 6}, "sites_where_it_is_the_lowest_of_the_charges_tried_somewhere_in_the_gap": 6, "sites_by_unpaired_electrons": {"3": 6}, "sites_by_element_with_most_spin": {"Fe": 6}, "spin_on_the_added_Fe_where_the_state_has_unpaired_electrons": {"mean": 3.11, "standard_deviation": 0.12, "sites": 6}, "bonds_of_the_added_Fe": {"O": {"mean_number": 4.3, "mean_length_angstrom": 2.12}, "Zr": {"mean_number": 0.2, "mean_length_angstrom": 2.94}}, "formation_energy_in_r2scan_ev": {"mean": -0.65, "standard_deviation": 0.24, "sites": 6}}, {"charge": "0", "sites_by_where_its_carriers_lie": {"on or beside the defect": 6}, "sites_where_it_is_the_lowest_of_the_charges_tried_somewhere_in_the_gap": 6, "sites_by_unpaired_electrons": {"2": 4, "4": 2}, "sites_by_element_with_most_spin": {"Fe": 6}, "spin_on_the_added_Fe_where_the_state_has_unpaired_electrons": {"mean": 2.89, "standard_deviation": 0.29, "sites": 6}, "bonds_of_the_added_Fe": {"O": {"mean_number": 4.3, "mean_length_angstrom": 2.12}, "Zr": {"mean_number": 0.8, "mean_length_angstrom": 2.68}}, "formation_energy_in_r2scan_ev": {"mean": 2.83, "standard_deviation": 0.17, "sites": 6}}], "film": {"cells": 6, "atoms_in_a_cell": {"O": 72, "Zr": 36}, "atoms_of_all_its_cells_by_number_of_bonds_in_r2scan": {"O": {"2": 12, "3": 262, "4": 156, "5": 2}, "Zr": {"5": 6, "6": 79, "7": 109, "8": 21, "9": 1}}, "density_in_r2scan_rvv10_g_per_cm3": 5.51, "static_dielectric_constant_in_r2scan": 21.55, "electronic_dielectric_constant_in_r2scan": 4.72, "gap_in_hse06_ev": 5.21, "gap_in_r2scan_ev": 4.05, "cells_found_to_trap_one_hole_stably_with_nothing_added_in_hse06": "6 of 6", "level_of_that_hole_above_valence_edge_in_hse06_ev": {"mean": 0.97, "standard_deviation": 0.06, "sites": 6}, "cells_found_to_trap_one_electron_stably_with_nothing_added_in_hse06": "6 of 6", "level_of_that_electron_above_valence_edge_in_hse06_ev": {"mean": 4.61, "standard_deviation": 0.12, "sites": 6}}, "run_times": ["a batch of r²SCAN relaxations in our DFT code, 163 runs (108 to 109 atoms): 10 to 842 s each on 16 vCPUs (AMD EPYC, Intel Xeon).", "a batch of HSE06 relaxations in our DFT code, 51 runs (108 to 109 atoms): 34 to 1,537 s each on 16 vCPUs (AMD EPYC, Intel Xeon).", "a batch of HSE06 single points in our DFT code, 6 runs (109 atoms): 357 to 683 s each on 16 vCPUs (AMD EPYC).", "a further HSE06 relaxation in our DFT code, 2 runs (109 atoms): 186 to 473 s each on 16 vCPUs (Intel Xeon).", "a further r²SCAN relaxation in our DFT code (109 atoms): 78 s on 16 vCPUs (Intel Xeon)."]}